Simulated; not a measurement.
{"formula": "ScCu5", "space_group": "P6/mmm", "property": "plasma frequency and Fermi velocity", "method": {"name": "r²SCAN", "program": "The DFT code and BoltzTraP2 26.3.1", "known_error": "In our tests on 28 metals, its plasma frequencies missed the measured ones by 13% in the median and were mostly too high, most of all in the magnets Fe and FeSn, at 1.7 and 2.6 times the measured."}, "notes": ["BoltzTraP2 interpolated the bands from 480 irreducible k-points. The sums over the Fermi surface are at 300 K, without spin–orbit coupling. The plasma frequency is Drude's, unscreened. All electrons are taken to have one mean free path λ, which isn't calculated. Correlations that make electrons heavier are left out."], "values": {"plasma_frequency_eV": 5.63, "rms_fermi_velocity_1e5_m_per_s": 5.72, "resistivity_times_mean_free_path_1e-16_ohm_m2": 9.7, "lowest_plasma_frequency_eV": 4.55, "highest_plasma_frequency_eV": 7.33, "resistivity_times_mean_free_path_along_best_axis_1e-16_ohm_m2": 6.27, "resistivity_times_mean_free_path_along_worst_axis_1e-16_ohm_m2": 13.4}, "structure": {"cell": {"a": 4.842, "c": 4.039}, "sites": [["Sc", "1a", 0, 0, 0], ["Cu", "2c", "1/3", "2/3", 0], ["Cu", "3g", 0.5, 0, 0.5]], "relaxed_in": "r²SCAN", "starting_structure": "a calculated one from the Alexandria database"}, "ground_state": {"method": "r²SCAN", "program": "dft", "energy_above_hull_meV_per_atom": 33, "magnetic_order": "none"}, "notes_on_the_results": {"notes": ["The plasma frequency is 4.55 eV in the ab plane and 7.33 along c, with a root mean square of 5.63. On their own k-mesh, these sums have 0.51 states per eV and atom at the Fermi level.", "The resistivity times λ is 13.4 × 10⁻¹⁶ Ω m² in the ab plane and 6.27 along c, with a harmonic mean of 9.70.", "The remaining notes are on the crystal's structure and ground state.", "The crystal lies 33 meV per atom above another structure of this formula, one built by analogy with a form of LuCu₅, in space group F-43m."]}, "run_times": {"this_property": ["r²SCAN single point with band energies, 4 runs (6 atoms, 640 k-points): from 16 s (bands at 98 k-points) to 30 s (bands at 216 k-points) on 4 vCPUs (Intel Xeon), summing to 94 s.", "r²SCAN single point with band energies (6 atoms, 640 k-points, bands at 480 k-points): 24 s on 16 vCPUs (Intel Xeon).", "BoltzTraP2, band interpolation and Boltzmann transport, 3 runs (6 atoms, 6 bands): from 7 s (98 irreducible k-points) to 10 s (216 irreducible k-points) on 4 vCPUs (AMD EPYC), summing to 26 s.", "Together these used 14 vCPU-minutes."]}}